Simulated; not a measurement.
{"formula": "Fe2MnSi", "space_group": "Fm-3m", "property": "relaxed structure and ground state", "method": {"name": "BEEF-vdW", "program": "VASP 6.6.1", "in_general": "The crystal is relaxed with density functional theory in VASP, a plane-wave PAW code, using BEEF-vdW, a nonlocal van der Waals functional that was trained on molecules, solids and surfaces, with spin. DFT starts from a learned potential's guess (PET-MAD or PET-OMat) where that lies near the starting structure, and from the starting structure too where the guess goes far. A few collinear magnetic orders are tried wherever a moment survives, and the relaxation keeps the starting symmetry unless such an order lowers it. All this is at 0 K, for perfectly ordered crystals, without zero-point energy, spin–orbit coupling or a Hubbard U. VASP gives the energies, forces and stresses, and our own optimiser moves the atoms and the cell, with the stress corrected for the finite cutoff."}, "structure": {"cell": {"a": 5.605}, "sites": [["Fe", "8c", 0.25, 0.25, 0.25], ["Mn", "4a", 0, 0, 0], ["Si", "4b", 0.5, 0.5, 0.5]], "relaxed_in": "BEEF-vdW", "starting_structure": "a calculated one from the Materials Project", "before_relaxation": {"space_group": "Fm-3m", "cell": {"a": 5.547}, "sites": [["Fe", "8c", 0.25, 0.25, 0.25], ["Mn", "4a", 0, 0, 0], ["Si", "4b", 0.5, 0.5, 0.5]]}}, "values": {"volume_Å3_per_atom": 11.01, "density_g_per_cm3": 7.34, "formation_energy_eV_per_atom": -0.307, "band_gap_eV": 0.0, "magnetic_order": "antiferromagnetic", "net_spin_moment_μB_per_formula_unit": 0.0, "largest_atomic_spin_moment_μB": 2.55}, "notes_on_the_results": {"notes": ["Relaxed Fe₂MnSi: space group Fm-3m, 4 atoms in the primitive cell, 11.01 Å³ per atom, 7.34 g/cm³", "Neighbours: Fe has 4 Si at 2.43 Å, 4 Mn at 2.43 Å and 6 Fe at 2.80 Å. Mn has 8 Fe at 2.43 Å and 6 Si at 2.80 Å. Si has 8 Fe at 2.43 Å and 6 Mn at 2.80 Å. The shortest Mn–Mn distance is 3.96 Å and Si–Si 3.96 Å.", "Formation energy: −0.307 eV per atom, from ferromagnetic bcc Fe (space group Im-3m), α-Mn (space group I-43m, taken as ferrimagnetic, unlike the real metal) and Si (space group Fd-3m).", "Magnetism: antiferromagnetic, with no net moment. Spins are opposed in 1/4 of the Fe–Mn pairs at 2.43 Å and in half of the Fe–Fe pairs at 2.80 Å. The moments within atomic spheres, whose radii are about 0.4 of each atom's shortest bond and so grow with it, are Fe ±0.64, Mn ±2.55 μB.", "This is the lowest state found from 13 collinear starts. On the structure relaxed from parallel spins, rougher runs with fewer k-points give the states these energies in meV per Fe or Mn atom, by the share of Mn–Mn pairs that are opposed: this order (half at 3.96 Å), −12.6; parallel, 0; 2/3 at 3.96 Å, +23; no moments, +347. With each relaxed and with the full k-points, this state lies 16.5 meV per Fe or Mn atom below parallel spins. The list leaves out further states, from +32 up.", "This order strains the crystal by up to 0.2% and shifts atoms by up to 0.02 Å, which is averaged out in the structure above.", "Band gap (BEEF-vdW): none, so it is a metal. The density of states at the Fermi level, averaged over about 0.1 eV, is 0.76 per eV per atom."]}, "run_times": {"this_calculation": ["VASP, BEEF-vdW single point, 17 runs: from 17 s (4 atoms, 8×8×8 k-mesh, light settings) to 6.3 min (4 atoms, 8×8×8 k-mesh, spin-polarised, light settings) on 16 vCPUs, summing to 38 min.", "The learned potential PET-OMat, finite-difference Hessian to precondition DFT's relaxation, 7 runs: from 7 s to 10 s (both of those: 4 atoms) on 4 vCPUs (Intel Xeon), summing to 55 s.", "VASP, BEEF-vdW relaxation, 7 runs (spin-polarised): from 72 s (4 atoms, 432 k-points, 2 steps) to 14 min (8 atoms, 196 k-points, 7 steps) on 16 vCPUs, summing to 42 min.", "VASP, BEEF-vdW single point with band energies (8 atoms, 1,372 k-points, bands at 150 k-points, spin-polarised): 8.7 min on 16 vCPUs (AMD EPYC).", "Together these used 24 vCPU-hours."]}}